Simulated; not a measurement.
{"formula": "Nb5VRu4", "space_group": "C2/m", "property": "magnetic ground state among collinear orders", "method": {"name": "r²SCAN", "program": "dft", "known_error": "On metals of V to Ni other than oxides and halides in our tests, it told rightly whether a magnet has a net moment or is an antiferromagnet in 82 of 96, made strong magnets' net moments 14% too large on average, and gave moments to 13 of 22 that have no magnetic order. Its competing phases and elements may have used any of our builds. Put on one zero, their energies agreed within 0.13 meV per atom in nine of ten, but about one magnetic run in fifty ended in another state."}, "notes": ["The moments are spins alone, and a site's is that within a sphere whose radius is about 0.4 of its atom's shortest bond.", "A label such as Nb1 counts that element's sites, in the structure's order.", "Plain r²SCAN's moments in the antiferromagnetic metals that we tested were about right where the measured ones are large, but 1 to 2 μB too high where those are about 2 μB or less. Plain r²SCAN also gives moments, small or large, to many metals that have no magnetic order."], "caution": "Some of these results are doubtful; see the notes after them.", "values": {"magnetic_order": "antiferromagnetic", "kind_of_order_is_decided_in_this_method": true, "net_moment_μB_per_formula_unit": 0.0, "site_moments_μB": {"Nb1": [0.11, -0.11], "V": [1.29, -1.29], "Ru1": [0.04, -0.04]}, "list_of_orders": [{"order": "the ground state's order (spins opposed in all of the V–V pairs at 4.46 Å, none at 5.46 Å, all at 7.05 Å and half at 7.08 Å)", "energy_meV_per_magnetic_atom": -5.9}, {"order": "parallel spins", "energy_meV_per_magnetic_atom": 0}, {"order": "spins opposed in half of the V–V pairs at 4.46 Å, none at 5.46 Å, half at 7.05 Å and 1/4 at 7.08 Å", "energy_meV_per_magnetic_atom": 4.7}, {"order": "spins opposed in none of the V–V pairs at 4.46 Å, none at 5.46 Å, none at 7.05 Å and all at 7.08 Å", "energy_meV_per_magnetic_atom": 5.6}]}, "structure": {"cell": {"a": 13.417, "b": 4.457, "c": 5.467, "beta": 105.9}, "sites": [["Nb", "2a", 0, 0, 0], ["Nb", "4i", 0.1967, 0, 0.2989], ["Nb", "4i", 0.403, 0, 0.1121], ["V", "2c", 0, 0, 0.5], ["Ru", "4i", 0.2025, 0, 0.7999], ["Ru", "4i", 0.3979, 0, 0.5923]], "relaxed_in": "r²SCAN", "starting_structure": "a calculated one from the Alexandria database"}, "ground_state": {"method": "r²SCAN", "program": "dft", "energy_above_hull_meV_per_atom": 41}, "notes_on_the_results": {"notes": ["By their coarse meshes of k-points, the list's energies can be several meV off.", "Spins are opposed in all of the V–V pairs at 4.46 Å and in none at 5.47 Å. The spins form alternating (110) layers, 4.2 Å apart.", "This is the lowest state found from nine collinear starts. The list's distances and energies, per V, are from rougher runs with fewer k-points, on the structure relaxed from parallel spins. With the two compared states relaxed and with the full k-points, this state lies 5.2 meV per V below parallel spins. The list leaves out further states, from +17.0 up."]}}